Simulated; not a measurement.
{"material": "amorphous SiO₂/largely crystalline HfO₂ with an oxide layer of 75% Ti and 25% W", "family": "dipole layers between amorphous silica and largely crystalline hafnia", "design": {"dopant": "W", "codopant": "Ti", "share": 75}, "added_cations_1e14_per_cm2": {"Ti": 5.44, "W": 1.81}, "method": "Learned potentials made this structure. NEP89 quenched the two films, and PET-MAD relaxed them, and then, with every mass set to 25 u, melted the middle of the stack at 5000 K, held it at 3200 K for 4.5 ps, cooled it to 1400 K in 9 ps and then to 100 K, and relaxed it. r²SCAN at 500 eV (PAW, Γ point, dipole correction) then relaxed it for up to 12 steps, towards 0.12 eV/Å. Atoms tagged 0 stayed where the potentials put them, and those tagged 2 moved as one body. The undoped stacks' and crystalline oxides' values were calculated beforehand in the DFT code, with the same PAW files. A threshold shift is the vacuum step of a blank, which is the same stack with a layer of HfO₂, less this stack's.", "check_against_measurements": "This method missed its check: for six elements, differences between mean shifts were 0.32 V off, where 0.25 was allowed and predicting no change gives 0.44. That supports a large change's direction, and not its size. The other quantities are unchecked. Measured with Ti alone, in other stacks: about +0.25 V for 1 nm of its oxide (Maeng et al., Applied Physics Letters 96, 082905, 2010). No measured shift was compared for W.", "limits": "There is no silicon channel, gate metal or fixed charge, and the layer was put at the interface by hand. The potentials have no explicit long-range electrostatics. PET-MAD's energies favour large dipoles more than r²SCAN's do, so it probably exaggerates differences between layers. The slab's free faces can set its gap. The melt's height is fixed by an assumed volume for each oxide, which the added thickness mostly repeats.", "note": "This is one small glass. Its step scatters from glass to glass by 0.6 to 1.2 V, depending on the layer, so only the mean of many is a prediction. A state's shares are as the DFT code divides it among the atoms, and another division would give other shares.", "zero_of_the_shifts": "The blank only adds HfO₂ to HfO₂, which should shift nothing, yet its vacuum step lies 0.26 ± 0.05 V from that of the stack with no layer, for an unknown cause. So the zero of these shifts is unsure by about that much, and those from the blank were mostly more negative than the measured ones. This layer's mean shift is negative from the blank and positive from the stack with no layer, so the calculation doesn't show which way it moves a threshold.", "threshold_shift_of_all_cells_V": {"mean": -0.244, "standard_error": 0.078, "cells": 125, "mean_from_the_stack_with_no_layer": 0.011}, "r2SCAN": {"vacuum_step_hafnia_less_silica_eV": -1.046, "slab_gap_eV": 2.695, "highest_filled_state_shares": {"O": 0.93, "Si": 0.0, "Hf": 0.06, "Ti": 0.0, "W": 0.0}, "lowest_empty_state_shares": {"O": 0.2, "Si": 0.01, "Hf": 0.0, "Ti": 0.77, "W": 0.01}, "threshold_shift_V": -0.23, "largest_force_left_eV_per_angstrom": 0.093, "dopants": {"Ti": {"effective_coordination_number": 3.8, "oxygen_bond_angstrom": 1.822, "share_of_its_oxygens_on_Si": 0.43, "share_of_its_oxygens_on_Hf": 0.33}, "W": {"effective_coordination_number": 4.5, "oxygen_bond_angstrom": 1.843, "share_of_its_oxygens_on_Si": 0.2, "share_of_its_oxygens_on_Hf": 0.5}}, "Si_O_Si_bridges": 40, "oxygens_on_one_Si": 16, "O_O_bonds": 0}, "structure_from_the_learned_potentials": {"cell_angstrom": [10.5, 10.5, 29.0], "elements": "O O O O O O Si O Si Si Si O O O O O Si Si Si O O O O O O Si Si Si O O O Si O O O O Si O O O O Si O O O O Si Si O O Si Si O O Si O O O O O Si Si Si Si O O O Si O O O Si O O Hf O O Hf Hf Hf O O O Hf O O O O Hf O O O Hf O O Hf O O O O Hf O Hf O O Hf O O O O O O Hf Hf Hf O Hf Hf O O O Hf Hf O Hf O O O Hf O Hf O O O O O O O O Hf Hf O O Hf Ti O O O O O O Ti O O W O O O O O O O O Ti Ti O O W Ti Ti", "tags": "01000110010010111010110110011101111010000110111101110000110000011010101022221112112112212212212122211122122221112211111112221112121121212122221111111111111111111111111111", "positions_angstrom": [[2.609, 7.785, 8.055], [8.183, 7.572, 12.184], [5.663, 5.964, 8.272], [4.306, 8.141, 6.106], [8.296, 1.01, 5.943], [6.516, 8.72, 10.614], [9.692, 0.905, 12.231], [8.242, 5.737, 7.267], [5.286, 4.387, 8.206], [0.833, 7.18, 11.772], [10.488, 8.053, 6.22], [6.395, 3.799, 7.196], [0.617, 9.944, 15.63], [2.153, 3.563, 5.486], [3.975, 1.591, 8.846], [1.167, 9.67, 9.348], [3.796, 2.823, 9.899], [8.825, 5.439, 5.78], [1.263, 8.12, 8.89], [3.838, 4.085, 7.544], [2.878, 9.583, 13.687], [5.149, 3.735, 9.679], [0.274, 1.742, 5.776], [0.545, 0.983, 13.084], [4.102, 8.882, 11.532], [6.728, 1.001, 6.273], [0.624, 3.317, 6.021], [1.723, 8.187, 16.994], [7.779, 6.768, 9.583], [9.872, 0.675, 10.64], [6.477, 1.127, 7.901], [5.25, 0.577, 8.842], [10.405, 3.887, 10.093], [8.94, 2.467, 12.337], [4.305, 4.562, 13.121], [6.797, 8.0, 7.291], [1.066, 3.341, 9.083], [1.538, 8.068, 5.703], [9.853, 0.628, 7.971], [2.889, 5.972, 6.031], [6.051, 10.086, 5.85], [3.415, 8.281, 12.88], [1.249, 1.748, 9.225], [4.785, 4.361, 5.127], [9.06, 8.203, 14.56], [2.507, 3.813, 9.654], [9.104, 8.611, 13.02], [0.255, 0.498, 9.302], [9.567, 6.902, 5.482], [1.091, 7.183, 10.178], [5.525, 9.688, 11.442], [7.148, 7.303, 10.979], [9.976, 4.324, 5.451], [4.895, 9.647, 8.171], [7.15, 6.618, 8.084], [6.222, 2.207, 5.29], [6.039, 6.296, 11.601], [2.13, 7.038, 18.121], [7.487, 4.775, 5.017], [0.604, 3.731, 7.575], [3.409, 4.463, 6.01], [5.507, 8.925, 6.853], [6.265, 3.812, 5.576], [7.915, 3.018, 13.643], [2.27, 7.196, 12.495], [0.049, 7.833, 7.872], [2.818, 2.392, 14.369], [2.859, 7.511, 6.471], [10.404, 5.881, 12.11], [9.984, 9.557, 5.872], [5.94, 9.985, 12.968], [9.77, 0.587, 6.364], [8.914, 3.621, 21.968], [1.921, 8.872, 21.975], [7.164, 10.286, 22.454], [3.664, 1.226, 23.983], [8.851, 6.244, 19.086], [5.758, 3.363, 19.907], [1.676, 3.235, 19.871], [5.416, 2.373, 23.556], [1.812, 4.561, 18.299], [3.716, 7.38, 19.952], [3.67, 8.917, 23.934], [9.413, 9.287, 16.24], [5.767, 8.698, 15.521], [1.917, 6.15, 22.166], [7.167, 6.477, 23.978], [0.284, 7.57, 19.88], [7.166, 5.036, 22.452], [1.917, 3.622, 21.971], [4.591, 2.787, 16.524], [5.419, 3.619, 21.97], [3.666, 10.285, 22.457], [7.116, 4.782, 20.425], [8.916, 8.87, 21.972], [3.674, 5.748, 18.611], [0.168, 6.476, 23.98], [5.415, 0.899, 22.168], [7.166, 1.227, 23.978], [8.921, 9.305, 18.26], [2.558, 3.253, 16.684], [0.71, 2.826, 16.129], [8.915, 2.374, 23.554], [3.668, 3.668, 23.928], [0.198, 7.549, 16.788], [1.918, 7.621, 23.558], [1.917, 0.9, 22.167], [0.166, 1.228, 23.981], [3.668, 6.475, 23.979], [2.716, 2.217, 18.453], [7.672, 2.438, 19.611], [3.682, 4.422, 20.238], [0.166, 10.287, 22.456], [3.667, 5.036, 22.452], [8.65, 8.153, 19.911], [6.788, 1.918, 13.918], [8.892, 4.081, 19.773], [1.848, 0.499, 14.551], [0.294, 4.856, 20.307], [3.546, 10.012, 20.419], [7.284, 3.571, 16.571], [5.417, 7.622, 23.554], [1.916, 2.373, 23.556], [0.166, 8.918, 23.932], [5.154, 8.716, 19.844], [2.937, 8.026, 15.892], [0.15, 10.186, 20.31], [8.916, 0.897, 22.166], [0.234, 6.086, 18.456], [5.415, 8.87, 21.969], [9.009, 0.78, 19.375], [7.489, 10.172, 20.304], [5.417, 6.148, 22.164], [8.067, 10.452, 15.36], [7.164, 8.919, 23.928], [9.065, 3.247, 14.719], [7.166, 3.67, 23.93], [10.358, 2.37, 19.825], [0.163, 3.669, 23.927], [0.166, 5.037, 22.453], [8.917, 7.622, 23.557], [8.917, 6.149, 22.166], [9.189, 1.346, 17.434], [1.812, 8.921, 19.862], [9.402, 2.932, 16.554], [7.197, 4.4, 13.188], [0.072, 8.495, 12.315], [8.725, 10.204, 12.748], [5.473, 4.632, 18.369], [5.647, 0.631, 16.159], [6.77, 7.632, 19.889], [3.07, 3.267, 12.852], [2.916, 0.851, 16.363], [5.565, 0.464, 10.432], [4.731, 7.353, 15.779], [4.95, 7.131, 17.552], [1.343, 3.714, 12.432], [1.739, 9.483, 17.947], [4.648, 9.752, 18.098], [5.194, 1.712, 18.904], [9.653, 4.263, 17.833], [5.821, 5.833, 15.242], [3.571, 5.103, 16.555], [5.74, 5.578, 13.235], [6.55, 0.229, 14.582], [4.449, 7.297, 13.732], [3.687, 2.319, 11.44], [4.425, 0.908, 17.433], [10.264, 4.106, 11.862], [5.714, 4.246, 16.556]]}, "structure_after_r2SCAN": {"cell_angstrom": [10.5, 10.5, 29.0], "elements": "O O O O O O Si O Si Si Si O O O O O Si Si Si O O O O O O Si Si Si O O O Si O O O O Si O O O O Si O O O O Si Si O O Si Si O O Si O O O O O Si Si Si Si O O O Si O O O Si O O Hf O O Hf Hf Hf O O O Hf O O O O Hf O O O Hf O O Hf O O O O Hf O Hf O O Hf O O O O O O Hf Hf Hf O Hf Hf O O O Hf Hf O Hf O O O Hf O Hf O O O O O O O O Hf Hf O O Hf Ti O O O O O O Ti O O W O O O O O O O O Ti Ti O O W Ti Ti", "tags": "01000110010010111010110110011101111010000110111101110000110000011010101022221112112112212212212122211122122221112211111112221112121121212122221111111111111111111111111111", "positions_angstrom": [[2.609, 7.785, 8.055], [8.241, 7.61, 12.153], [5.663, 5.964, 8.272], [4.306, 8.141, 6.106], [8.296, 1.01, 5.943], [6.597, 8.76, 10.558], [9.779, 0.882, 12.192], [8.242, 5.737, 7.267], [5.286, 4.387, 8.206], [0.893, 7.184, 11.773], [10.488, 8.053, 6.22], [6.395, 3.799, 7.196], [0.721, 9.948, 15.499], [2.153, 3.563, 5.486], [3.962, 1.587, 8.792], [1.203, 9.679, 9.312], [3.784, 2.809, 9.857], [8.825, 5.439, 5.78], [1.268, 8.123, 8.885], [3.838, 4.085, 7.544], [2.99, 9.53, 13.652], [5.147, 3.714, 9.67], [0.274, 1.742, 5.776], [0.675, 0.98, 12.969], [4.177, 8.818, 11.483], [6.728, 1.001, 6.273], [0.624, 3.317, 6.021], [1.915, 8.055, 16.91], [7.834, 6.782, 9.55], [9.856, 0.582, 10.608], [6.477, 1.127, 7.901], [5.242, 0.58, 8.829], [10.426, 3.929, 10.122], [9.04, 2.428, 12.272], [4.468, 4.497, 12.998], [6.797, 8.0, 7.291], [1.054, 3.356, 9.093], [1.538, 8.068, 5.703], [9.853, 0.628, 7.971], [2.889, 5.972, 6.031], [6.051, 10.086, 5.85], [3.513, 8.222, 12.846], [1.228, 1.765, 9.262], [4.785, 4.361, 5.127], [9.149, 8.156, 14.535], [2.51, 3.821, 9.633], [9.185, 8.61, 13.01], [0.266, 0.487, 9.288], [9.567, 6.902, 5.482], [1.117, 7.188, 10.175], [5.566, 9.678, 11.399], [7.222, 7.344, 10.939], [9.976, 4.324, 5.451], [4.895, 9.647, 8.171], [7.15, 6.618, 8.084], [6.222, 2.207, 5.29], [6.127, 6.309, 11.531], [2.322, 6.916, 18.039], [7.487, 4.775, 5.017], [0.604, 3.731, 7.575], [3.409, 4.463, 6.01], [5.507, 8.925, 6.853], [6.265, 3.812, 5.576], [8.058, 2.999, 13.575], [2.335, 7.158, 12.484], [0.049, 7.833, 7.872], [2.962, 2.406, 14.311], [2.859, 7.511, 6.471], [10.443, 5.91, 12.14], [9.984, 9.557, 5.872], [6.001, 9.968, 12.917], [9.77, 0.587, 6.364], [9.13, 3.451, 21.853], [2.137, 8.702, 21.86], [7.38, 10.115, 22.338], [3.88, 1.056, 23.867], [9.058, 6.084, 18.958], [5.971, 3.229, 19.787], [1.894, 3.093, 19.752], [5.632, 2.203, 23.441], [2.022, 4.419, 18.173], [3.939, 7.238, 19.835], [3.886, 8.747, 23.818], [9.569, 9.256, 16.183], [5.994, 8.547, 15.442], [2.133, 5.98, 22.05], [7.383, 6.306, 23.862], [0.486, 7.403, 19.766], [7.382, 4.865, 22.337], [2.133, 3.452, 21.856], [4.781, 2.691, 16.415], [5.635, 3.449, 21.854], [3.882, 10.115, 22.342], [7.334, 4.621, 20.304], [9.132, 8.7, 21.856], [3.88, 5.612, 18.511], [0.384, 6.306, 23.865], [5.631, 0.728, 22.053], [7.382, 1.057, 23.863], [9.121, 9.176, 18.189], [2.756, 3.16, 16.534], [0.9, 2.648, 16.004], [9.131, 2.203, 23.438], [3.884, 3.498, 23.812], [0.394, 7.458, 16.673], [2.134, 7.451, 23.442], [2.133, 0.73, 22.052], [0.382, 1.058, 23.865], [3.884, 6.304, 23.863], [2.977, 2.09, 18.323], [7.895, 2.29, 19.48], [3.889, 4.275, 20.128], [0.382, 10.116, 22.341], [3.883, 4.865, 22.336], [8.867, 7.998, 19.817], [6.922, 1.92, 13.878], [9.112, 3.923, 19.663], [1.963, 0.486, 14.462], [0.516, 4.698, 20.182], [3.759, 9.852, 20.303], [7.485, 3.436, 16.49], [5.633, 7.452, 23.438], [2.132, 2.202, 23.44], [0.382, 8.748, 23.816], [5.384, 8.574, 19.721], [3.123, 7.914, 15.815], [0.355, 10.008, 20.207], [9.132, 0.727, 22.05], [0.422, 5.943, 18.316], [5.631, 8.7, 21.854], [9.222, 0.631, 19.281], [7.692, 10.016, 20.2], [5.633, 5.977, 22.048], [8.195, 10.434, 15.37], [7.38, 8.748, 23.813], [9.246, 3.233, 14.615], [7.382, 3.499, 23.814], [10.593, 2.209, 19.708], [0.379, 3.499, 23.812], [0.382, 4.867, 22.338], [9.133, 7.452, 23.441], [9.133, 5.979, 22.05], [9.429, 1.187, 17.331], [2.027, 8.751, 19.748], [9.613, 2.782, 16.442], [7.386, 4.388, 13.071], [0.147, 8.514, 12.297], [8.806, 10.216, 12.796], [5.657, 4.501, 18.258], [5.702, 0.498, 15.994], [6.985, 7.48, 19.781], [3.152, 3.274, 12.79], [3.054, 0.789, 16.24], [5.545, 0.473, 10.416], [4.914, 7.242, 15.697], [5.156, 7.008, 17.466], [1.416, 3.77, 12.436], [1.912, 9.365, 17.84], [4.79, 9.639, 17.983], [5.451, 1.581, 18.748], [9.878, 4.099, 17.713], [5.997, 5.726, 15.128], [3.757, 5.022, 16.426], [5.889, 5.53, 13.137], [6.716, 0.201, 14.495], [4.563, 7.226, 13.666], [3.655, 2.267, 11.384], [4.553, 0.8, 17.347], [10.317, 4.138, 11.9], [5.922, 4.119, 16.441]]}, "run_times": ["melt and quench of 2 cells with the learned potential PET-MAD, 64 runs (170 atoms): 3,708 to 6,446 s each on 4 vCPUs (AMD EPYC).", "r²SCAN relaxation, 128 runs (170 atoms): 111 to 1,023 s each on 16 vCPUs (AMD EPYC, Intel Xeon).", "HSE06 single point, 4 runs (170 atoms): 633 to 946 s each on 16 vCPUs (AMD EPYC, Intel Xeon)."]}